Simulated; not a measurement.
{"formula": "K2CuMnS4", "space_group": "Fddd", "property": "effective masses", "method": {"name": "r²SCAN without spin–orbit coupling or phonons, as the bare bands' conductivity masses, averaged over each edge's carriers at 300 K", "program": "The DFT code and BoltzTraP2 26.3.1", "known_error": "We have no test on magnets, whose masses depend strongly on the functional."}, "notes": ["A carrier's mass is the harmonic mean over directions.", "The distance to the next band is the least at one k-point, among the states within 0.1 eV of the edge.", "A density-of-states mass is that of one band with both spins which would hold as many carriers.", "The moments are held in their order, which a real crystal may have lost at 300 K. Another order, even of nearly the same energy, can halve or double a heavy mass.", "Coordinates of k are in the reciprocal axes of the conventional cell.", "The remaining notes are on the crystal's structure and ground state.", "r²SCAN can choose the wrong magnetic order, or give one to a crystal that really has none."], "caution": "Some of these results are doubtful; see the notes after them.", "structure": {"origin_choice": 2, "cell": {"a": 5.493, "b": 12.764, "c": 22.145}, "sites": [["K", "16g", 0.125, 0.125, 0.4441], ["Cu", "8a", 0.125, 0.125, 0.125], ["Mn", "8b", 0.125, 0.125, 0.625], ["S", "32h", 0.1035, 0.2791, 0.9298]], "relaxed_in": "r²SCAN", "starting_structure": "a calculated one from the Open Quantum Materials Database"}, "values": {"electron_mass_mₑ": 1.0, "electron_masses_by_direction_mₑ": {"along b": 0.56, "along c": 1.3, "along a": 3.0}, "electron_density_of_states_mass_mₑ": 1.2, "effective_density_of_conduction_states_at_300_K_per_cm3": 3.3e+19, "conduction_bottom_at": "near k = (0.1, 1, 1)", "distance_to_the_next_conduction_band_of_its_spin_eV": 0.0, "distance_to_the_conduction_bottom_of_the_other_spin_eV": 1.0, "hole_mass_mₑ": 1.4, "hole_masses_by_direction_mₑ": {"along a": 0.49, "along c": 13, "along b": 32}, "hole_density_of_states_mass_mₑ": 3.0, "effective_density_of_valence_states_at_300_K_per_cm3": 1.3e+20, "valence_top_at": "near k = (0.5, 0.05, 0.02)", "distance_to_the_next_valence_band_of_its_spin_eV": 0.0, "distance_to_the_valence_top_of_the_other_spin_eV": 0.18}, "ground_state": {"method": "r²SCAN", "program": "dft", "energy_above_hull_meV_per_atom": 17, "magnetic_order": "ferromagnetic"}, "notes_on_the_results": {"notes": ["The gap of these bands, 0.43 eV, is well under HSE06's, 0.89, but HSE06 can overstate the gaps of such compounds, so either may be the nearer.", "The real crystal may be a metal, without these band edges.", "The remaining notes are on the crystal's structure and ground state.", "Without a U, the gap in r²SCAN of a compound with moments on an open d shell can be several times too narrow."]}, "run_times": {"this_property": ["r²SCAN single point with band energies, 7 runs (16 atoms, 160 k-points, spin-polarised): from 20 s (bands at 33 k-points) to 86 s (bands at 320 k-points) on 16 vCPUs, summing to 6.3 min.", "BoltzTraP2, band interpolation and Boltzmann transport (16 atoms, 15 bands, 527 irreducible k-points): 17 s on 4 vCPUs (AMD EPYC).", "Together these used 1.7 vCPU-hours."]}}